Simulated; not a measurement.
{"formula": "SrLuCuS3", "space_group": "Cmcm", "property": "point defect", "of": {"defect": "Zr on Lu's site"}, "method": {"name": "HSE06 supercell at one k-point, with the atoms held where r²SCAN left them after a search in PBEsol, and corrected for its size", "program": "VASP 6.6.1, with our DFT code for the band gap and the permittivities, and pydefect 0.10.1 for the correction"}, "notes": ["Charges from +1 to −1 were calculated, in a supercell of 60 atoms whose images lie 10.0 Å apart. There, at one mean-value k-point, away from Γ, VASP relaxed eleven defect structures with PBEsol, and then, with r²SCAN, the best at each charge that the defect held. A relaxation stops, often at its first step in the second functional, once it is predicted to gain under 4 meV more in the first or 8 meV in the second, and that gain is counted. One that runs out of steps may have up to 50 meV left. The size correction (after Kumagai and Oba) uses a static permittivity of 11.7 to 17.7 by axis.", "VASP then ran HSE06 on four of the defect's structures and on the perfect cell, with the atoms held. Those are the states that were stable in r²SCAN or might become so, with any other spin that lay lowest in PBEsol but that neither of the two could hold, and the hybrid hasn't tested any other charge. The valence-band top is the perfect cell's highest level, moved by r²SCAN's step from its k-point to the true top, and the gap of 2.3 eV is HSE06's by our DFT code.", "Where Zr has a partly filled d or f shell, its levels are less sure, since its structures and spins come from semilocal functionals, and a hybrid too can misplace such a shell.", "Only the nearest neighbours are listed, so longer bonds may be left out.", "The remaining notes are on the crystal's structure and ground state.", "r²SCAN puts Cu's and Ag's filled d levels too high, so such a compound's gap is typically 0.6 to 1.1 eV too narrow, and can close."], "values": {"host_band_gap_eV": 2.27, "stable_charges": [1, 0], "further_charges_may_be_stable": true, "transition_levels": [{"charges": "+1/0", "above_valence_band_eV": 1.76, "below_conduction_band_eV": 0.51}]}, "structure": {"cell": {"a": 3.889, "b": 12.977, "c": 10.01}, "sites": [["Sr", "4c", 0, 0.2518, 0.25], ["Lu", "4a", 0, 0, 0], ["Cu", "4c", 0, 0.5283, 0.25], ["S", "4c", 0, 0.9256, 0.25], ["S", "8f", 0, 0.3653, 0.5648]], "relaxed_in": "r²SCAN", "starting_structure": "a measured one from the Crystallography Open Database"}, "ground_state": {"method": "r²SCAN", "program": "our DFT code", "energy_above_hull_meV_per_atom": 0, "magnetic_order": "none"}, "notes_on_the_results": {"notes": ["As the Fermi level rises through the gap, the defect's charge goes from +1 to 0. (+1/0) lies 1.76 eV above the valence-band top and 0.51 eV below the conduction-band bottom. No negative state was found to be stable in the gap (but no starting structure put a second electron into the first one's distortion).", "Counting from the valence-band top, the study from r²SCAN's energies, in the same gap, has (+1/0) at 1.64 eV. That study's energy at a charge of 0 isn't plain r²SCAN's, whose self-interaction tends to spread a carrier. The trapped electron's energy is taken from its orbital, as calculated in the same structure without that carrier.", "At a charge of +1, it has 6 S at 2.60 to 2.64 Å and 4 Cu at 3.15 Å, where Lu had 6 S at 2.69 Å and 4 Cu at 3.19 Å. At a charge of 0, with one unpaired electron and 82% of the atoms' spin on one Zr, it has 6 S at 2.64 to 2.67 Å and 4 Cu at 3.16 Å, where Lu had 6 S at 2.69 Å and 4 Cu at 3.19 Å.", "With self-interaction taken out, the study in r²SCAN traps an electron 0.63 eV from the conduction-band bottom, at a charge of 0. Methods can differ by half an eV or more on such a carrier, even on one structure.", "The remaining notes are on the crystal's structure and ground state.", "An estimate puts this formula's other structure higher. It rests on a stored DFT result in our DFT code's r²SCAN+rVV10, shifted by a fit to the scale of our DFT code's r²SCAN. Only the shift depends on a structure that a learned potential relaxed."], "on_the_method": {"known_error": "Twenty donors' levels were 0.13 eV from measured ones on average, but the eight deeper than 0.1 eV were 0.3 off and the worst 1.2."}}, "run_times": {"this_property": ["Our DFT code, r²SCAN single point (12 atoms, 48 k-points): 11 s on 4 vCPUs (Intel Xeon).", "Our DFT code, HSE06 single point (12 atoms, 48 k-points): 44 s on 16 vCPUs (AMD EPYC).", "Our DFT code, r²SCAN single point with band energies (12 atoms, 96 k-points, bands at 4 k-points): 18 s on 4 vCPUs (Intel Xeon).", "Our DFT code, r²SCAN DFPT Γ-point phonons, permittivity and Born charges with their ground state (12 atoms, 81 k-points, further k-points of its own for the field's response): 51 s on 16 vCPUs (AMD EPYC).", "pydefect, finite-size charge corrections, 20 runs: 2 to 5 s each on 4 vCPUs, summing to 50 s.", "Its runs, timed or not, include those on the perfect crystal, and the semilocal search for the defect's structures."]}}